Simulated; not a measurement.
{"reaction": "Ge(OMe)4 + HF → GeF(OMe)3 + MeOH", "what": "Exchange of OMe in tetramethoxygermane with HF, in the gas", "ligands": {"OMe": "methoxo"}, "about": "Each species is calculated as one uncharged molecule in vacuum, in its lowest form found, whatever its form in a real solid, liquid or vapour. Molecules are chosen to fill series, and some have never been made.", "series": ["Exchange of OMe in M(OMe)4 with HF, in the gas", "Exchange of X in GeX4 with HF, in the gas", "Exchange of OMe in Ge(OMe)4 with a co-reactant, in the gas"], "method": {"program": "The DFT code, in Gaussian basis sets, with all electrons and scalar relativity (X2C).", "structures": "Shapes, conformers and spins were searched with the learned potential OrbMol-v2. The lowest few of each spin were then relaxed in PBE0-D3(BJ), which also gave the harmonic vibrations. That used x2c-TZVPPall on C and H, and the energies' basis on other atoms.", "energies": "Single points on those structures, each with a search for lower electronic states, in x2c-TZVPPall (quadruple zeta from K on) with added diffuse functions, and with no counterpoise correction. Open shells are unrestricted, and so is a singlet where that lowers it. Each species has the spin that is lowest in ωB97M-V, which is the main method. ωB97M(2) is a double hybrid.", "CCSD(T)": "On restricted Hartree–Fock orbitals, in x2c-TZVPPall, plus MP2's change on going to x2c-QZVPPall with added diffuse functions. Hf to Hg instead have cc-pwCVTZ-PP and cc-pwCVQZ-PP, with core potentials. The valence is correlated, with any shells just under it, and the rest is frozen. It isn't extrapolated to a complete basis.", "thermal_terms": "An ideal gas at 1 bar, of rigid rotors with PBE0-D3(BJ)'s unscaled harmonic vibrations. The entropy of modes under about 100 cm⁻¹ is damped by Grimme's formula. Only one conformer counts, so entropies and free energies of floppy molecules are rough. All the methods share these terms, and the spin–orbit shift.", "charges_and_bond_orders": "Intrinsic charges and spin populations come from the DFT code's own form of intrinsic atomic orbitals, and bond orders are Wiberg–Mayer indices in similar orbitals.", "spin_orbit_coupling": "Only degenerate radicals' first-order lowering is counted, from their PBE0 orbitals, or for a free atom from the DFT code's built-in PBE atom."}, "check_against_measurements": "This reaction counts as unchecked, as the check had too few cases like it. On 30 measured exchange enthalpies (nearly all the mean, per ligand, of replacing all of a centre's halides, methyls or hydrides with HF or water), ωB97M-V is off by a mean of 5 kJ/mol (11%), and passes the marks that were set beforehand.", "check_of_the_search": "Of 139 random reactions that were searched again, with 2.5 times the effort and other random starts, 0 of 263 species and 2 of 32 saddles came out over 4 kJ/mol lower. The largest fall in a barrier was 41 kJ/mol (13%). The reaction enthalpies moved by a mean of 0.1 kJ/mol (0.04%). That leaves out 1 whose repeat hadn't ended.", "products_less_reactants": {"enthalpy_at_298_K_kJ_per_mol": {"ωB97M-V": -25.9, "PBE0-D3(BJ)": -25.4, "r²SCAN-D4": -28.8, "ωB97M(2)": -24.1, "CCSD(T)": -19.2}, "agreement": "The 5 values agree on its sign. They span 10 kJ/mol, or 37% of ωB97M-V's.", "its_parts_kJ_per_mol": {"ωB97M-V electronic energy": -28.8, "spin–orbit shift": 0.0, "PBE0-D3(BJ) zero-point energy": 6.2, "heating to 298 K": -3.3}, "PBE0-D3(BJ)_entropy_at_298_K_J_per_mol_K": 25, "ωB97M-V_Gibbs_energy_at_1_bar_kJ_per_mol": {"298 K": -33, "500 K": -40, "700 K": -46}, "D3(BJ)_dispersion's_part_of_PBE0's_value_kJ_per_mol": 6.5}, "barrier": {"path": "One step, in the reactant's spin, in which one molecule of the co-reactant binds to the centre, and passes a hydrogen to the leaving ligand's donor atom. No other mechanism was searched, and one may be faster. Any complex of the two reactants isn't calculated here. Where a Lewis acid meets a base such as NH3 or H2O, the barrier from their complex can be higher by 100 kJ/mol or more.", "search": "It's the lowest found in 40 tries with the learned potential OrbMol-v2, refined in PBE0-D3(BJ). Only the potential's own saddle, which lies close by, was followed downhill to both sides.", "check_against_measurements": "This kind of step is unchecked, as the check had no such case. A check on 9 measured activation energies (of β-hydride elimination from alkyls of B, Al and Ga, and of the decay of SiH4, Si2H6 and GeH4) missed its marks, as only 5 gave a saddle in PBE0. With ωB97M-V added for such saddles, 9 of the same cases give one, and ωB97M-V is off by a mean of 10 kJ/mol (6.3%), and most on Si2H6, whose saddle lies under its products. Its changes between like molecules are 83% off, and too few are clear for a verdict.", "from_the_separate_reactants_to_the_saddle_without_tunnelling": {"enthalpy_at_298_K_kJ_per_mol": {"ωB97M-V": 18.7, "PBE0-D3(BJ)": 18.7, "r²SCAN-D4": 5.5, "ωB97M(2)": 23.6, "CCSD(T)": 30.0}, "agreement": "The 5 values agree on its sign. They span 24 kJ/mol, or 131% of ωB97M-V's.", "its_parts_kJ_per_mol": {"ωB97M-V electronic energy": 19.6, "spin–orbit shift": 0.0, "PBE0-D3(BJ) zero-point energy": 6.2, "heating to 298 K": -7.2}, "PBE0-D3(BJ)_entropy_at_298_K_J_per_mol_K": -153, "ωB97M-V_Gibbs_energy_at_1_bar_kJ_per_mol": {"298 K": 64, "500 K": 95, "700 K": 124}, "D3(BJ)_dispersion's_part_of_PBE0's_value_kJ_per_mol": -6.7}, "saddle_in_PBE0-D3(BJ)": {"imaginary_wavenumber_cm⁻¹": 394, "breaking": [{"bond": "F–H", "length_Å": 1.247, "order": 0.29}, {"bond": "Ge–O", "length_Å": 1.894, "order": 0.51}], "forming": [{"bond": "O–H", "length_Å": 1.106, "order": 0.51}, {"bond": "Ge–F", "length_Å": 2.165, "order": 0.23}], "moving_hydrogen's_intrinsic_charge_e": 0.42, "centre's_intrinsic_charge_e": 1.67, "atoms_Å": "Ge 0.000 0.000 0.000; C -1.352 -0.518 2.318; O -0.351 -0.965 1.429; H -1.392 -1.220 3.153; H -1.128 0.479 2.712; H -2.335 -0.496 1.837; C -1.739 0.548 -2.130; O -1.493 -0.086 -0.889; H -1.479 1.609 -2.111; H -1.181 0.074 -2.938; H -2.808 0.450 -2.321; C 2.440 -1.495 0.409; O 1.384 -1.189 -0.505; H 2.967 -0.589 0.710; H 3.125 -2.178 -0.092; H 2.001 -1.973 1.280; C 0.572 2.734 0.032; O 0.541 1.498 0.720; H 1.132 2.664 -0.901; H -0.440 3.092 -0.185; H 1.056 3.454 0.692; F 1.039 0.549 -1.819; H 1.562 -0.468 -1.324"}}, "rates": {"method": "Transition-state theory for this one path, with no tunnelling or recrossing, for a free precursor molecule in 100 Pa of the co-reactant. It's capped where the step or its reverse would outrun the collisions of hard spheres 5 Å across. Where the two bind by over about 90 kJ/mol, most of the precursor can be held as their complex, and reacts more slowly than this. It's the forward rate alone, in the high-pressure limit, so a small molecule at a reactor's pressure can be far slower, and a surface far faster. The rates aren't checked against measurements, and an error of 10 kJ/mol changes one 8-fold at 300 °C. The methods share their entropies, whose error can be tenfold too, and isn't in the spread.", "200 °C": {"log10_of_the_rate_per_s": {"ωB97M-V": 0.0, "PBE0-D3(BJ)": 0.0, "r²SCAN-D4": 1.5, "ωB97M(2)": -0.5, "CCSD(T)": -1.2}, "spread_across_methods_in_powers_of_ten": 2.7, "in_ωB97M-V": {"set_by": "the saddle", "ΔH_kJ_per_mol": 17, "log10_of_the_prefactor_of_exp(−ΔH/RT)_per_s": 1.9}}, "300 °C": {"log10_of_the_rate_per_s": {"ωB97M-V": 0.5, "PBE0-D3(BJ)": 0.5, "r²SCAN-D4": 1.7, "ωB97M(2)": 0.0, "CCSD(T)": -0.6}, "spread_across_methods_in_powers_of_ten": 2.2, "in_ωB97M-V": {"set_by": "the saddle", "ΔH_kJ_per_mol": 17, "log10_of_the_prefactor_of_exp(−ΔH/RT)_per_s": 2.0}}, "400 °C": {"log10_of_the_rate_per_s": {"ωB97M-V": 0.8, "PBE0-D3(BJ)": 0.8, "r²SCAN-D4": 1.8, "ωB97M(2)": 0.4, "CCSD(T)": -0.1}, "spread_across_methods_in_powers_of_ten": 1.9, "in_ωB97M-V": {"set_by": "the saddle", "ΔH_kJ_per_mol": 17, "log10_of_the_prefactor_of_exp(−ΔH/RT)_per_s": 2.1}}}, "species": [{"species": "Ge(OMe)4", "name": "tetramethoxygermane", "formula": "C4H12GeO4", "spin": "singlet", "starts_relaxed": {"by the learned potential": 32, "by DFT, until clearly higher": 3}, "in_PBE0-D3(BJ)": {"bonds_to_the_centre": [{"ligand": "OMe", "count": 4, "distances_Å": {"Ge–O": 1.749}, "bond_order": 0.78, "relaxed_force_constant_N_per_m": 413, "ligand's_intrinsic_charge_e": -0.42}], "angles_degrees": {"O–Ge–O": [107, 114]}, "centre's_charge_e": {"intrinsic": 1.67, "Bader": 2.49}, "dipole_moment_D": 0.04, "highest_filled_level_eV": -8.12, "orbital_gap_eV": 7.87, "zero_point_energy_kJ_per_mol": 443.4, "entropy_at_298_K_J_per_mol_K": 492, "strongest_harmonic_infrared_bands_[cm⁻¹,km/mol]": [[680, 215], [1105, 860], [3023, 248], [3092, 109], [3122, 96]], "atoms_Å": "Ge 0.000 0.000 0.000; C -1.197 -0.711 2.353; O -0.391 -1.138 1.269; H -1.298 -1.555 3.037; H -0.740 0.125 2.889; H -2.196 -0.412 2.020; C -1.924 -0.510 -1.874; O -1.359 0.453 -1.002; H -1.185 -0.894 -2.583; H -2.352 -1.352 -1.322; H -2.723 -0.019 -2.430; C 2.295 -1.417 -0.462; O 1.173 -0.774 -1.039; H 2.931 -0.710 0.080; H 2.875 -1.852 -1.276; H 1.994 -2.215 0.223; C 0.782 2.621 -0.007; O 0.577 1.458 0.774; H 1.571 2.474 -0.752; H -0.132 2.929 -0.521; H 1.091 3.419 0.670"}}, {"species": "HF", "name": "hydrogen fluoride", "formula": "HF", "smiles": "F", "spin": "singlet"}, {"species": "GeF(OMe)3", "name": "fluorotrimethoxygermane", "formula": "C3H9FGeO3", "spin": "singlet", "starts_relaxed": {"by the learned potential": 32, "by DFT, until clearly higher": 3}, "in_PBE0-D3(BJ)": {"bonds_to_the_centre": [{"ligand": "F", "count": 1, "distances_Å": {"Ge–F": 1.731}, "bond_order": 0.63, "relaxed_force_constant_N_per_m": 420, "ligand's_intrinsic_charge_e": -0.56}, {"ligand": "OMe", "count": 3, "distances_Å": {"Ge–O": 1.735}, "bond_order": 0.81, "relaxed_force_constant_N_per_m": 441, "ligand's_intrinsic_charge_e": -0.4}], "angles_degrees": {"F–Ge–O": [108], "O–Ge–O": [111]}, "centre's_charge_e": {"intrinsic": 1.76, "Bader": 2.54}, "dipole_moment_D": 0.05, "highest_filled_level_eV": -8.48, "orbital_gap_eV": 8.0, "zero_point_energy_kJ_per_mol": 339.2, "entropy_at_298_K_J_per_mol_K": 452, "strongest_harmonic_infrared_bands_[cm⁻¹,km/mol]": [[698, 279], [1100, 664], [3031, 163], [3101, 68], [3132, 60]], "atoms_Å": "Ge 0.000 0.000 0.000; F -0.755 -1.187 -1.007; C 1.212 -1.889 1.550; O 0.377 -0.741 1.523; H 0.781 -2.713 0.975; H 2.210 -1.667 1.165; H 1.298 -2.197 2.592; C -2.391 1.061 0.776; O -1.111 1.315 0.217; H -2.925 2.011 0.800; H -2.312 0.677 1.797; H -2.961 0.352 0.170; C 1.361 1.107 -2.091; O 1.446 0.543 -0.791; H 2.376 1.357 -2.399; H 0.940 0.400 -2.810; H 0.759 2.020 -2.092"}}, {"species": "MeOH", "name": "methanol", "formula": "CH4O", "smiles": "CO", "spin": "singlet"}], "run_times": ["search over shapes, conformers and spins, with the learned potential OrbMol-v2, 4 runs (2 to 21 atoms): 10 to 188 s each on 4 vCPUs (AMD EPYC).", "PBE0-D3(BJ) relaxations and vibrations, in the DFT code, 2 runs (17 to 21 atoms): 301 s each on 8 vCPUs (AMD EPYC).", "single points in four functionals, with PBE0's charges and bond orders, in the DFT code, 3 runs (17 to 23 atoms): 123 to 171 s each on 8 vCPUs (AMD EPYC).", "PBE0-D3(BJ) relaxations and vibrations, in the DFT code, 2 runs (2 to 6 atoms): 4 to 16 s each on 4 vCPUs (AMD EPYC).", "single points in four functionals, with PBE0's charges and bond orders, in the DFT code, 2 runs (2 to 6 atoms): 9 to 20 s each on 4 vCPUs (AMD EPYC).", "CCSD(T) in a triple-zeta basis, and MP2 in a quadruple-zeta one, in the DFT code (21 atoms): 414 s on 32 vCPUs (AMD EPYC).", "CCSD(T) in a triple-zeta basis, and MP2 in a quadruple-zeta one, in the DFT code, 2 runs (2 to 6 atoms): 3 to 5 s each on 4 vCPUs (AMD EPYC).", "CCSD(T) in a triple-zeta basis, and MP2 in a quadruple-zeta one, in the DFT code (17 atoms): 342 s on 16 vCPUs (AMD EPYC).", "search for the saddle point, with the learned potential OrbMol-v2 (23 atoms): 416 s on 4 vCPUs (Intel Xeon).", "PBE0-D3(BJ) saddle search and vibrations, in the DFT code (23 atoms): 213 s on 8 vCPUs (AMD EPYC).", "CCSD(T) in a triple-zeta basis, and MP2 in a quadruple-zeta one, in the DFT code (23 atoms): 28 s on one H100."]}